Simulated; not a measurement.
{"title": "CF₃I breaking its C–I bond, on bare β-Si₃N₄(0001)", "sort": "an etchant's dissociation", "process": "chemical etching, by neutral molecules or atoms in a vacuum, with no ions, light or solvent", "equation": "the surface + CF₃I(g) → CF₂ (on 1 N) + F (on 1 Si) + I (on 1 Si)", "notation": "A star marks an atom that is bound to the rest of the solid, a dot a dangling bond, and (g) one molecule or atom in the gas.", "surface": "bare β-Si₃N₄(0001).", "molecules": ["CF₃I, trifluoroiodomethane"], "series": [{"series": "A molecule breaks one of its bonds on a bare surface (the surface: bare β-Si₃N₄(0001))", "what_changes": "the etchant", "here": "CF₃I"}, {"series": "A molecule breaks one of its bonds on a bare surface (the etchant: CF₃I)", "what_changes": "the surface and its site", "here": "bare β-Si₃N₄(0001)"}], "method": {"slab": "The slab was cut from the bulk crystal, with five atomic planes. Its lowest layers are held at the bulk's places, and their cut bonds are capped with H. Its top was annealed with the learned potential PET-MAD-S 1.6, and r²SCAN+rVV10 then chose among several forms. For this record DFT relaxed all but the 60 held atoms of the slab's 123 (Si₄₅N₆₀H₁₈), in a periodic cell of 13.16 by 13.16 Å at 120° (1.50 nm²) that is 25 Å high. The cell's sides and the held atoms' places were set beforehand, with our DFT code, another plane-wave PAW code.", "dft": "Plane-wave PAW DFT in VASP 6.6.1, with a cutoff of 500 eV, the Γ point alone, Gaussian smearing of 0.01 eV and a dipole correction. Each gas is one molecule in a box, at the same cutoff. The PAW datasets are VASP's C_GW_new, F_GW_new, H_GW, I, N_GW_new and Si, whose projectors are applied in real space on slabs. Structures were converged on r²SCAN+rVV10's own forces, to 0.03 eV/Å unless a doubt says otherwise, by our optimiser, in which a learned potential only chooses the next point. Each energy is then a single point from a fresh start, with its total moment held at a whole number. Where a closed shell on a slab had orbitals that polarise easily, or a narrow gap, a start with opposed moments was tried too, and a triplet if that won, if the gap was narrow or, in r²SCAN+rVV10, if one atom had filled and empty levels close together. A molecule with a small gap was tried at other total moments. Other methods began from r²SCAN+rVV10's moments, and on a slab kept an open shell's total. The lowest state is given, and that search can miss a lower one. The values in HSE06-D3(BJ), rev-vdW-DF2 and RPBE are such single points on r²SCAN+rVV10's structures, and not those methods' own minima or saddles. RPBE has no dispersion term, so can put a state that dispersion binds, as it does a large adsorbed molecule, far too high. Short launches in RPBE start each run, seed its spins, and print the charges of r²SCAN+rVV10's orbitals, which they then hold still. Their energies and forces, of which VASP can warn, aren't used. HSE06's exact exchange is on VASP's coarser grid (PRECFOCK = Fast), which by an estimate puts about 1% of such cases off by 0.02 to 0.05 eV, or over 10% of a small value.", "search": "Paths were searched with the potential PET-MAD (PET-MAD-S 1.6, learned from r²SCAN without spin), with D3(BJ) added. From 8 choices of reacting atoms it relaxed 112 poses with the bonds half made, tried to climb from 10 of them to saddles, and drove the bonds from 10 other starts, and found 8 paths, repeats included. 4 of the lowest paths were then tried in DFT. The record gives one that runs downhill from the gas if there is one, and otherwise the lowest, preferring those without side reactions. Each saddle has a negative curvature in DFT, and was followed down on both sides. A lower path, or another reaction altogether, may exist. Any barrier between the gas and the path's start wasn't searched for in DFT. Beside those counts, a second search from 23 new starts, with another learned potential, offered DFT two further paths. The path that is given came from it. The lowest product was sought from poses of the whole gas, and then by 205 relaxations in another learned potential, with the fragments set down at random sites or as in like cases' products. DFT relaxed 3 of the forms that those searches gave. The times that are listed leave out those searches' runs on the potentials.", "zero_point_terms": "They are harmonic, from the vibrations of 10 atoms at and around the reacting bonds, with all the others held. DFT's are from central differences of 0.03 Å, which soften the turning of an X–H, so that a free H₂'s or HF's reads up to about 200i cm⁻¹. "}, "known_errors": ["This sort of step hasn't been checked against measurements. Where 17 saddles from the same search were set against experiments, mostly for small molecules on silicon and metals, r²SCAN+rVV10's energy from the gas was off by 0.38 eV on average (70% of their mean size), and too low in 16. These checks, and any counts of repeated searches, are from calculations in our DFT code, another code. The quickest 26 of 28 steps that were searched afresh in both codes had the same sort of outcome, though in one a search found only a part of the path. Their r²SCAN+rVV10 barriers and other energies differed by a mean 0.018 eV (under 2%), and by at most 0.05 eV but for two reaction energies (0.13 and 0.28 eV), whose searches probably found different products. The other 2 weren't compared.", "In a random 44 steps with a whole barrier, a harder search from another seed moved that by a mean 0.04 eV (3%), and lowered no highest saddle by over 0.05 eV, but in two it found only a barrier 0.3 or 0.5 eV (5 or 48%) higher. Of eight with a partial or stray path, it lowered one by 1.05 eV (75% of those barriers' mean). Of 11 with no barrier, it gave a saddle in one. ", "Energies are electronic ones, extrapolated to no smearing, with no zero-point, thermal or entropy terms and no spin–orbit coupling. They hold for this slab and coverage, and the slab's size wasn't varied for this case.", "The usual search tries only some starts, at nearby pairs of sites, so for a dissociation it can miss a much easier route, such as an attack from another side or by a farther atom."], "doubts": ["This is the cleaved face, whose threefold Si and twofold N atoms have states in the gap. The crystal's own narrow channels run straight through the slab, to its held back.", "Some of these results are doubtful; see the notes after them."], "reacting_bonds": {"mechanism_searched": "One C–I bond parts. The halves were drawn towards open atoms of the surface, but are free to end anywhere, or to part further.", "site_and_mechanism": "with I drawn to Si and C to N", "bonds_to_break": ["I128–C124"], "pairs_that_the_search_drew_together": ["Si85–I128", "N99–C124"]}, "outcome": "One saddle was found on the path. The lowest product found with no other bond of the gas parted is CF₃ (on 1 N) + I (on 1 Si).", "values": [{"quantity": "barrier", "definition": "The energy of the saddle less that of the path's start.", "eV": {"r²SCAN+rVV10": 1.47, "HSE06-D3(BJ)": 1.74, "rev-vdW-DF2": 1.4, "RPBE": 1.52}, "agreement": "The slab's 3 methods with dispersion span 0.34 eV, or 23% of r²SCAN+rVV10's value.", "zero_point_term_to_add_eV": {"r²SCAN+rVV10": -0.03}}, {"quantity": "saddle's energy from the gas", "definition": "The energy of the saddle less that of the reactants apart. It's negative where the saddle lies below the gas's level.", "eV": {"r²SCAN+rVV10": 0.24, "HSE06-D3(BJ)": 0.42, "rev-vdW-DF2": 0.21, "RPBE": 1.1}, "agreement": "The slab's 3 methods with dispersion agree on the sign, and span 0.21 eV, or 88% of r²SCAN+rVV10's value. RPBE, without dispersion, has the same sign as r²SCAN+rVV10.", "zero_point_term_to_add_eV": {"r²SCAN+rVV10": -0.01}}, {"quantity": "reverse barrier", "definition": "The energy of the saddle less that of the path's end.", "eV": {"r²SCAN+rVV10": 5.38, "HSE06-D3(BJ)": 5.58, "rev-vdW-DF2": 4.94, "RPBE": 4.62}, "agreement": "The slab's 3 methods with dispersion span 0.64 eV, or 12% of r²SCAN+rVV10's value.", "zero_point_term_to_add_eV": {"r²SCAN+rVV10": -0.08}}, {"quantity": "adsorption energy", "definition": "The energy of the path's start less that of the reactants apart. It's negative where the gas binds, before it reacts. Only places near the reacting sites were searched.", "eV": {"r²SCAN+rVV10": -1.23, "HSE06-D3(BJ)": -1.32, "rev-vdW-DF2": -1.2, "RPBE": -0.42}, "agreement": "The slab's 3 methods with dispersion agree on the sign, and span 0.12 eV, or 10% of r²SCAN+rVV10's value. RPBE, without dispersion, has the same sign as r²SCAN+rVV10.", "zero_point_term_to_add_eV": {"r²SCAN+rVV10": 0.02}}, {"quantity": "reaction energy", "definition": "The energy of the path's end less that of the reactants apart. It's negative where the step releases energy. The product is the minimum in which this path ends, and may not be the lowest.", "eV": {"r²SCAN+rVV10": -5.14, "HSE06-D3(BJ)": -5.16, "rev-vdW-DF2": -4.73, "RPBE": -3.53}, "agreement": "The slab's 3 methods with dispersion agree on the sign, and span 0.43 eV, or 8% of r²SCAN+rVV10's value. RPBE, without dispersion, has the same sign as r²SCAN+rVV10.", "zero_point_term_to_add_eV": {"r²SCAN+rVV10": 0.08}}, {"quantity": "reaction energy to the lowest product found, with no further reaction", "definition": "The energy of the same bond's splitting, to the lowest product of a separate search over sites and conformers, which a learned potential proposed and DFT relaxed. No path to that product was calculated. This case's series take this value. In it C124 is bonded to F125, F127, F126 and N97; I128 is bonded to Si93. The lowest product also has Si86–N101 formed, which its energy includes. The path's own product is lower, but has reacted further.", "eV": {"HSE06-D3(BJ)": -3.18, "rev-vdW-DF2": -2.96, "RPBE": -1.81}}], "rate_constants": {"about": "log₁₀ of rates in s⁻¹ over one saddle at one site, by harmonic transition-state theory. Each takes its method's energies, and r²SCAN+rVV10's quantum vibrations of the atoms that the zero-point terms cover, with those under 50 cm⁻¹ raised to that. The spread is that of the methods with dispersion. It isn't the whole error, since tunnelling, other paths, anharmonic motion and the other atoms' entropy are left out. None is given where a barrier is too low for the theory, or from a molecule that the method binds by under 3kT. They haven't been checked against measurements, and aren't rates of growth or etching.", "tables": [{"of": "From the gas over the saddle. It's for a free site and an ideal gas at 1 Torr, and holds while adsorbed molecules mostly desorb again. None is given where they would mostly fill the site.", "rates": [{"celsius": 250, "log10_per_second": {"r²SCAN+rVV10": -1.5, "HSE06-D3(BJ)": null, "rev-vdW-DF2": -1.2, "RPBE": -9.8}}, {"celsius": 600, "log10_per_second": {"r²SCAN+rVV10": -0.2, "HSE06-D3(BJ)": -1.2, "rev-vdW-DF2": 0.0, "RPBE": -5.1}, "spread_in_decades": 1.2}]}, {"of": "From the path's start over the saddle. The molecule can desorb instead, so this doesn't rank gases by how readily they react.", "rates": [{"celsius": 25, "log10_per_second": {"r²SCAN+rVV10": -11.6, "HSE06-D3(BJ)": -16.1, "rev-vdW-DF2": -10.5, "RPBE": -12.5}, "spread_in_decades": 5.6}, {"celsius": 250, "log10_per_second": {"r²SCAN+rVV10": -1.0, "HSE06-D3(BJ)": -3.6, "rev-vdW-DF2": -0.4, "RPBE": -1.5}, "spread_in_decades": 3.2}, {"celsius": 600, "log10_per_second": {"r²SCAN+rVV10": 4.7, "HSE06-D3(BJ)": 3.1, "rev-vdW-DF2": 5.0, "RPBE": 4.3}, "spread_in_decades": 1.9}]}, {"of": "Backwards from the path's end over the saddle. ", "rates": [{"celsius": 25, "log10_per_second": {"r²SCAN+rVV10": -75.9, "HSE06-D3(BJ)": -79.4, "rev-vdW-DF2": -68.5, "RPBE": -63.1}, "spread_in_decades": 10.9}, {"celsius": 250, "log10_per_second": {"r²SCAN+rVV10": -37.1, "HSE06-D3(BJ)": -39.1, "rev-vdW-DF2": -32.9, "RPBE": -29.9}, "spread_in_decades": 6.2}, {"celsius": 600, "log10_per_second": {"r²SCAN+rVV10": -16.5, "HSE06-D3(BJ)": -17.7, "rev-vdW-DF2": -13.9, "RPBE": -12.1}, "spread_in_decades": 3.8}]}]}, "states": {"about": "All of these are r²SCAN+rVV10's, unless a key names another method. An atom's number is its place in the cell, and a bonded neighbour is any atom within about 1.3 times the sum of the covalent radii, which at a saddle can be a mere contact. Energies count from the surface before the step, with any arriving gas far away. An imaginary wavenumber is from DFT's curvature along a direction that the optimiser's model gave, so its size is roughly a lower limit. Stiff vibrations are the harmonic ones above 1300 cm⁻¹, of the atoms around the reacting bonds alone. A slab's gap and edges are those of the whole thin slab at its k-points, surface states and underside included, so they aren't the material's own. Where a molecule has no bound empty level, its LUMO is a state of its box. The dipole is the whole cell's, and is positive where its positive end is on top. Bader's charges are from VASP's smooth valence density, in basins that critic2 found, and in tests lay up to 0.23 e from those of our DFT code (about 6% of Si's, and 10% of H's). ", "in_order": [{"state": "the surface before the step", "is": "a minimum", "bonded_neighbours_Å": {"Si85": "N99 1.60, N79 1.70, N94 1.74", "N99": "Si85 1.60, Si72 1.68"}, "bader_charges_e": {"Si85": 2.91, "N99": -2.15}, "gap_eV": {"r²SCAN+rVV10": 2.87, "HSE06-D3(BJ)": 3.77}, "band_edges_from_the_vacuum_eV": {"r²SCAN+rVV10": {"highest_filled": -6.21, "lowest_empty": -3.34}, "HSE06-D3(BJ)": {"highest_filled": -6.76, "lowest_empty": -2.99}}, "dipole_e_Å": -1.16}, {"state": "the arriving gas", "is": "a molecule of CIF₃", "lengths_Å": {"I128–C124": 2.16}, "bonded_neighbours_Å": {"C124": "F126 1.33, F127 1.33, F125 1.33, I128 2.16", "I128": "C124 2.16"}, "bader_charges_e": {"C124": 1.85, "I128": 0.13}, "homo_lumo_gap_eV": {"r²SCAN+rVV10": 4.69, "HSE06-D3(BJ)": 5.58}}, {"state": "the path's start", "is": "a minimum", "energy_eV": -1.23, "lengths_Å": {"I128–C124": 2.22, "Si85–I128": 2.66, "N99–C124": 4.17}, "bonded_neighbours_Å": {"Si85": "N99 1.61, N79 1.73, N94 1.78, I128 2.66", "N99": "Si85 1.61, Si72 1.66", "C124": "F127 1.33, F126 1.33, F125 1.33, I128 2.22", "I128": "C124 2.22, Si85 2.66"}, "bader_charges_e": {"Si85": 2.88, "N99": -2.19, "C124": 1.79, "I128": 0.23, "sum over the atoms from the gas": 0.05}, "gap_eV": {"r²SCAN+rVV10": 2.52, "HSE06-D3(BJ)": 3.4}, "dipole_e_Å": -0.91}, {"state": "the saddle", "is": "a saddle", "energy_eV": 0.24, "lengths_Å": {"I128–C124": 2.87, "Si85–I128": 2.49, "N99–C124": 2.4}, "bonded_neighbours_Å": {"Si85": "N99 1.64, N79 1.73, N94 1.79, I128 2.49", "N99": "Si85 1.64, Si72 1.68", "C124": "F126 1.31, F127 1.31, F125 1.33", "I128": "Si85 2.49"}, "bader_charges_e": {"Si85": 2.9, "N99": -2.02, "C124": 2.1, "I128": -0.29, "sum over the atoms from the gas": -0.15}, "gap_eV": {"r²SCAN+rVV10": 0.64, "HSE06-D3(BJ)": 1.34}, "dipole_e_Å": -0.84}, {"state": "the path's end", "is": "a minimum", "energy_eV": -5.14, "lengths_Å": {"I128–C124": 3.6, "Si85–I128": 2.41, "N99–C124": 1.28}, "stiff_vibrations_per_cm": [1395, 1671], "bonded_neighbours_Å": {"Si85": "N79 1.72, N94 1.76, N99 1.87, I128 2.41", "N99": "C124 1.28, Si85 1.87, Si72 1.88", "C124": "F126 1.27, F125 1.30, N99 1.28", "I128": "Si85 2.41"}, "bader_charges_e": {"Si85": 2.79, "N99": -1.78, "C124": 2.27, "I128": -0.47, "sum over the atoms from the gas": -0.36}, "gap_eV": {"r²SCAN+rVV10": 2.21, "HSE06-D3(BJ)": 3.22}, "dipole_e_Å": -1.01, "other_bonds_since_the_reactants": "Si89–F127 formed, and C124–F127 parted"}]}, "structures": {"about": "Positions in Å of the reacting groups and the atoms that hold them, with the vacuum along +z. The minima and saddles are r²SCAN+rVV10's. The slab is periodic in its plane, so two bonded atoms may be printed a cell apart.", "the path's start": "Si72 -1.16 2.42 11.64; N79 2.01 1.42 11.56; Si85 1.36 2.24 12.94; Si89 -2.69 -0.02 12.79; N94 2.20 3.78 13.25; N99 -0.25 2.36 13.03; C124 2.27 2.50 16.35; F125 2.32 2.03 17.60; F126 3.34 3.26 16.14; F127 1.17 3.24 16.21; I128 2.25 0.76 14.97", "the saddle": "Si72 -1.17 2.42 11.61; N79 2.00 1.41 11.58; Si85 1.41 2.22 13.00; Si89 -2.70 -0.02 12.78; N94 2.19 3.81 13.22; N99 -0.22 2.31 12.98; C124 -0.75 2.76 15.28; F125 -0.56 2.78 16.59; F126 -0.84 4.00 14.87; F127 -1.80 2.02 15.03; I128 1.67 1.22 15.27", "the path's end": "Si72 -1.25 2.42 11.52; N79 1.91 1.39 11.63; Si85 1.63 2.20 13.12; Si89 -2.57 0.05 13.07; N94 2.22 3.85 13.22; N99 -0.21 2.58 13.07; C124 -0.74 3.12 14.10; F125 -0.05 3.49 15.14; F126 -1.97 3.40 14.27; F127 -2.12 0.93 14.32; I128 2.04 1.12 15.23"}, "notes_on_the_results": {"doubts": ["By the path's end, C124–F127 parted too. The search didn't ask for that, and the energies include it."]}, "run_times": ["search for the step's paths with the learned potential PET-MAD and D3(BJ) (128 atoms): 4,595 s on 16 vCPUs (AMD EPYC).", "starts for a second search with the learned potential PET-MAD and D3(BJ) (128 atoms): 433 s on 8 vCPUs (AMD EPYC).", "searches for saddles and their ends with a learned potential, and not DFT (128 atoms): 168 s on one shared H100.", "single points on a second search's paths with the learned potential PET-MAD and D3(BJ) (128 atoms): 123 s on 4 vCPUs (AMD EPYC).", "r²SCAN+rVV10 relaxation in VASP, with the learned potential PET-MAD choosing the steps, 7 runs (123 to 128 atoms): 281 to 1,365 s each on 32 vCPUs (AMD EPYC, Intel Xeon).", "r²SCAN+rVV10 single point in VASP, after a rough start in RPBE, 10 runs (123 to 128 atoms): 262 to 1,372 s each on 32 vCPUs (AMD EPYC, Intel Xeon).", "r²SCAN+rVV10 relaxation of a molecule in VASP, with the learned potential PET-MAD choosing the steps (5 atoms): 181 s on 8 vCPUs (AMD EPYC).", "r²SCAN+rVV10 single point of a molecule in VASP, after a rough start in RPBE (5 atoms): 87 s on 8 vCPUs (Intel Xeon).", "r²SCAN+rVV10 search for saddles and their ends in VASP, with the learned potential PET-MAD choosing the steps (128 atoms): 35,657 s on 32 vCPUs (AMD EPYC).", "rev-vdW-DF2 single point in VASP, after a rough start in RPBE, 5 runs (123 to 128 atoms): 184 to 799 s each on 16 vCPUs (AMD EPYC, Intel Xeon).", "RPBE single point in VASP, after a rough start in RPBE, 5 runs (123 to 128 atoms): 120 to 519 s each on 16 vCPUs (AMD EPYC, Intel Xeon).", "HSE06-D3(BJ) single point in VASP, after a rough start in RPBE, 5 runs (123 to 128 atoms): 402 to 6,143 s each on 32 vCPUs (AMD EPYC, Intel Xeon).", "rev-vdW-DF2 single point of a molecule in VASP, after a rough start in RPBE (5 atoms): 42 s on 8 vCPUs (AMD EPYC).", "RPBE single point of a molecule in VASP, after a rough start in RPBE (5 atoms): 22 s on 8 vCPUs (AMD EPYC).", "HSE06-D3(BJ) single point of a molecule in VASP, after a rough start in RPBE (5 atoms): 36 s on 8 vCPUs (AMD EPYC).", "r²SCAN+rVV10 force constants by finite differences in VASP, 4 runs (123 to 128 atoms): 3,308 to 5,060 s each on 32 vCPUs (AMD EPYC, Intel Xeon).", "r²SCAN+rVV10 force constants by finite differences in VASP (5 atoms): 777 s on 8 vCPUs (AMD EPYC)."]}